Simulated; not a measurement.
{"formula": "Ba2HgSb2", "space_group": "Cmc2_1", "property": "refractive index and optical absorption", "method": {"name": "r²SCAN with spin–orbit coupling, by independent particles, with the shift that would give HSE06's gap without the coupling, and without excitons, local fields or phonons", "program": "dft", "known_error": "In our tests it missed 15 measured gaps of compounds of Tl, Pb or Bi by 0.4 eV on average, mostly too low, and eight refractive indices were 4% too high."}, "notes": ["Each transition is smeared by 0.1 eV, which limits how well an onset is placed.", "The remaining notes are on the crystal's structure and ground state.", "The ground state's two gaps alone don't show whether spin–orbit coupling has inverted the bands.", "With spin–orbit coupling a gap in r²SCAN+rVV10 is usually too narrow, unless the bands are inverted, so it needn't be nearer the real one than the gap without."], "caution": "Some of these results are doubtful; see the notes after them.", "values": {"refractive_index_at_long_wavelengths": 3.65, "electronic_permittivity": 13.3, "refractive_index_at_589_nm": 4.24, "refractive_index_at_589_nm_by_polarisation": {"along a": 4.5, "along b": 4.0, "along c": 4.21}, "birefringence_at_long_wavelengths": 0.328, "birefringence_at_589_nm": 0.505, "abbe_number": null, "onset_of_direct_absorption_at_1_per_μm_eV": 0.56, "onset_above_band_gap_eV": 0.14, "onset_of_direct_absorption_at_10_per_μm_eV": 1.65, "direct_absorption_at_589_nm_per_μm": 30, "efficiency_of_an_ideal_solar_cell_0.5_μm_thick_by_direct_absorption_percent": 10.1}, "structure": {"cell": {"a": 4.904, "b": 18.288, "c": 8.347}, "sites": [["Ba", "4a", 0, 0.0285, 0], ["Ba", "4a", 0, 0.207, 0.3305], ["Hg", "4a", 0, 0.4097, 0.1561], ["Sb", "4a", 0, 0.1685, 0.7349], ["Sb", "4a", 0, 0.4333, 0.7901]], "relaxed_in": "r²SCAN+rVV10", "starting_structure": "a calculated one, made by putting other elements into a structure from the Materials Project or the Crystallography Open Database and relaxing it with the learned potential PET-OMat"}, "ground_state": {"method": "r²SCAN+rVV10", "program": "dft", "energy_above_hull_meV_per_atom": 23, "magnetic_order": "none"}, "notes_on_the_results": {"notes": ["Every transition is moved up by 0.21 eV, which without the coupling would make the least direct gap 0.53 eV, as in HSE06. The coupling narrows r²SCAN's least direct gap by 0.11 eV, to 0.21 eV, which the shift makes 0.42 eV. It narrows r²SCAN's band gap by 0.11 eV, and the same change turns the 0.53 eV in HSE06 into 0.42 eV.", "Some polarisation reaches 1 per μm at 0.42 eV, and at 0.83 eV all of them do, a spread of 0.40 eV. By axis, it is first reached at 0.83 eV along a, 0.42 eV along b and 0.58 eV along c.", "Up to 7 eV, the mean ε₂, smoothed by 0.1 eV, has a peak of 16 at 2.8 eV.", "Light of 589 nm lies above the direct gap, so the index there is the real part of a complex one, which we haven't tested and which can change fast with the wavelength. The mean index doesn't rise from 656 nm to 486, where it is 4.21 and 3.71, so it has no Abbe number.", "Sunlight (AM1.5G) offers 66.8 mA/cm² above the band gap of 0.42 eV, of which a film 500 nm thick on a mirror, with no reflection at its front, absorbs 63.7. With only the radiative loss of a perfect absorber with that gap, a film's efficiency would be 10.1%. That is as uncertain as the absorption near the edge.", "Without the coupling, by the same functional and shift, absorption would reach 1 per μm at 0.70 eV, which is 0.17 eV above its band gap of 0.53 eV; the spread between polarisations would be 0.45 eV; at 589 nm the absorption would be 25 per μm and the index 4.34; a film's efficiency would be 15.2%.", "The shift exceeds the unshifted direct gap with the coupling, so the strength of the absorption near the edge is uncertain. The coupling could be strong enough here to have inverted the bands, which this crystal's symmetry wouldn't show. If it has, this isn't an ordinary insulator's spectrum.", "The onsets share the error of HSE06's gap. In our tests on 27 semiconductors to which it gave under 1 eV, HSE06 missed the measured gap by 0.2 eV on average.", "The remaining notes are on the crystal's structure and ground state.", "The crystal lies 23 meV per atom above another structure of this formula, one built by analogy with a form of Ba₂HgBi₂, in space group Pbcm.", "In r²SCAN+rVV10, a gap as narrow as this crystal's is often half the real one, or less."]}, "run_times": {"this_property": ["r²SCAN single point, 2 runs (10 atoms): 14 s (24 k-points) and 37 s (144 k-points) on 4 vCPUs (Intel Xeon).", "r²SCAN single point with band energies (10 atoms, 60 k-points, bands at 102 k-points): 21 s on 16 vCPUs (Intel Xeon).", "r²SCAN single point with band energies, 2 runs (10 atoms, 60 k-points): 16 s (bands at 7 k-points) and 17 s (bands at 9 k-points) on 4 vCPUs (Intel Xeon).", "HSE06 single point with band energies, 2 runs (10 atoms, 48 k-points): 25 s (bands at 1 k-point) and 46 s (bands at 4 k-points) on 16 vCPUs (Intel Xeon).", "r²SCAN+SOC single point with band energies (10 atoms, 48 k-points, with a search for the band edges over many further k-points): 36 s on 16 vCPUs (Intel Xeon).", "r²SCAN+SOC ground state and band symmetries (10 atoms, 144 k-points): 2.5 min on 16 vCPUs (Intel Xeon).", "r²SCAN+SOC single point with independent-particle optics (10 atoms, 162 k-points, 1,296-point k-mesh for the optics, 308 bands): 19 min on 16 vCPUs (Intel Xeon).", "r²SCAN single point with independent-particle optics (10 atoms, 162 k-points, 1,296-point k-mesh for the optics, 154 bands): 2.0 min on 16 vCPUs (Intel Xeon).", "r²SCAN single point with independent-particle optics (10 atoms, 120 k-points, 60-point k-mesh for the optics, 154 bands, k·p interpolation between the k-points): 92 s on 4 vCPUs (AMD EPYC).", "Together these used 7.1 vCPU-hours."]}}